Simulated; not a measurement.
{"formula": "Ba2SrNp3N8", "space_group": "R3m", "property": "refractive index and optical absorption", "method": {"name": "r²SCAN by independent particles, moved to HSE06's gap, without excitons, local fields, phonons or spin–orbit coupling", "program": "dft", "known_error": "We have no test on magnets, and in our tests on 54 other crystals with direct gaps over 1.2 eV, it missed the refractive index measured below the gap by 3% on average."}, "notes": ["In a magnet one shift for all transitions is crude, and those within an ion's own shell, which colour many such crystals, are missing. With Np, spin–orbit coupling could lower the edge by anything from almost nothing to about 1.2 eV, and no value from this spectrum is corrected for that. If p, d or f levels of Np form a band edge, spin–orbit coupling mixes them, which can brighten a weak or forbidden transition, though not one that parity forbids, and can shrink the spread between polarisations. r²SCAN misplaces the f levels of Np, so the transitions from or to them are unreliable.", "Spin–orbit coupling, which is left out, splits a partly filled f shell, and may change the gap and this spectrum markedly.", "The onsets share the error of HSE06's gap. We have no test on such magnets, and in our tests on four magnetic dioxides of actinides HSE06 missed the measured gap by 0.3 eV on average.", "Coordinates of k are in the reciprocal axes of the conventional cell.", "The remaining notes are on the crystal's structure and ground state.", "A partly filled 5f shell has several states in r²SCAN, and a calculation can end in one that is up to 0.1 eV per atom above the lowest, with another gap and another ranking of the magnetic orders.", "The ground state's moments on neptunium are the spins alone, without the orbital moments that spin–orbit coupling brings. The real moments on neptunium, and their order, may be quite different, or they may vanish.", "r²SCAN puts the filled 5f levels of neptunium too high and the empty ones too low, so the real gap may be much wider than r²SCAN's.", "With spin–orbit coupling a gap in r²SCAN is usually too narrow, so it needn't be nearer the real one than the gap without.", "r²SCAN can choose the wrong magnetic order, or give one to a crystal that really has none."], "caution": "Some of these results are doubtful; see the notes after them.", "structure": {"cell": {"a": 6.98, "c": 18.826}, "sites": [["Ba", "3a", 0, 0, 0], ["Ba", "3a", 0, 0, 0.3812], ["Sr", "3a", 0, 0, 0.5976], ["Np", "9b", 0.1666, 0.8334, 0.8333], ["N", "3a", 0, 0, 0.2241], ["N", "3a", 0, 0, 0.7754], ["N", "9b", 0.1413, 0.8587, 0.1129], ["N", "9b", 0.1928, 0.8072, 0.5551]], "relaxed_in": "r²SCAN", "starting_structure": "a calculated one from the Alexandria database"}, "values": {"refractive_index_at_long_wavelengths": 2.72, "electronic_permittivity": 7.39, "refractive_index_at_589_nm": 3.16, "refractive_index_at_589_nm_by_polarisation": {"across c": 3.4, "along c": 2.6}, "birefringence_at_long_wavelengths": 0.48, "birefringence_at_589_nm": 0.798, "abbe_number": null, "onset_of_direct_absorption_at_1_per_μm_eV": 2.13, "onset_above_band_gap_eV": 0.33, "onset_of_direct_absorption_at_10_per_μm_eV": 2.51, "direct_absorption_at_589_nm_per_μm": 0.96, "efficiency_of_an_ideal_solar_cell_0.5_μm_thick_by_direct_absorption_percent": 18.8}, "ground_state": {"method": "r²SCAN", "program": "dft", "energy_above_hull_meV_per_atom": 79, "magnetic_order": "ferrimagnetic", "kind_of_order_is_decided_in_this_method": false}, "notes_on_the_results": {"notes": ["Every transition is moved up by 0.74 eV, which makes the least direct gap 1.85 eV, as in HSE06. The band gap in HSE06 is 1.80 eV, and without phonons nothing is absorbed between the two.", "The transition across r²SCAN's least direct gap, at the zone-boundary point k = (0.5, 0, 0.5), is forbidden or nearly so: its Kane energy 2|p|²/m is under 0.01 eV. The first transition at that point whose mean Kane energy is 1 eV or more lies 2.91 eV higher.", "Some polarisation reaches 1 per μm at 1.95 eV, and at 2.32 eV all of them do, a spread of 0.36 eV. By axis, it is first reached at 2.01 eV across c and 2.32 eV along c. In between, the strongest absorption falls back to 1.2 per μm, at 2.04 eV.", "Up to 9 eV, the mean ε₂, smoothed by 0.1 eV, has peaks of 7.3 at 3.3 eV and 8.2 at 5.4 eV.", "Light of 589 nm lies above the direct gap, so the index there is the real part of a complex one, which we haven't tested and which can change fast with the wavelength. The mean index rises by 0.5406 from 656 to 486 nm, for an Abbe number of 4.0, which doesn't count, since the crystal absorbs at or near those wavelengths.", "Sunlight (AM1.5G) offers 19.7 mA/cm² above the band gap of 1.80 eV, of which a film 500 nm thick on a mirror, with no reflection at its front, absorbs 13.7 by direct transitions. With only the radiative loss of a perfect absorber with that gap, a film's efficiency would be 18.8%.", "The order of its spins splits polarisations that the given structure makes alike, so the spread of the onsets is unsure, and the birefringence may owe something to that order.", "The remaining notes are on the crystal's structure and ground state.", "The magnetic order is undecided, since the lowest states are too close to rank with confidence."]}, "run_times": {"this_property": ["HSE06 single point with band energies, 2 runs (14 atoms, 3×3×3 k-mesh, bands at 7 k-points, spin-polarised): 3.1 to 5.5 min each on 16 vCPUs.", "PBEsol+U single point, 2 runs (14 atoms, 16 k-points, spin-polarised): 35 to 47 s each on 4 vCPUs (Intel Xeon).", "PBEsol+U search for the lowest filling of the orbitals (14 atoms, 16 k-points, spin-polarised, light settings): 42 s on 4 vCPUs (Intel Xeon).", "r²SCAN single point with independent-particle optics, 2 runs (14 atoms, 162 k-points, spin-polarised): 2.5 min (1 k-point for the optics, 71 empty bands) and 27 min (103 empty bands, k·p interpolation between the k-points) on 16 vCPUs (Intel Xeon).", "Together these used 10 vCPU-hours."]}}